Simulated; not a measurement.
{"formula": "PtAuIn2", "space_group": "P-3m1", "property": "optical response and colour of a metal", "method": {"name": "r²SCAN", "program": "dft", "known_error": "In our tests on 21 metals, its reflectance near 633 nm missed the measured one by 4 percentage points in the median, but by 19 to 28 in copper, TiN and AuAl₂, and in an earlier test by 38 in VN."}, "notes": ["The spectrum is that of independent particles, without local fields or spin–orbit coupling. The free electrons' damping isn't calculated, but taken as 0.1 eV. The transitions between bands are smeared by 0.1 eV, and their lifetimes, which would smooth peaks and dips, are left out.", "A reflectance is a flat surface's at normal incidence, and the colour is that of its mirror reflection in daylight. They and ε are means over polarisations. The film is free-standing and has that mean ε, and the sunlight is AM1.5G. The sphere is far smaller than the wavelength, and a value for a range is a mean over photon energy. The dip is the lowest clear local minimum from 390 to 750 nm, and its place is only rough.", "r²SCAN puts the filled d bands of Au too high, so any transitions from them begin too low, in a true metal by some tenths of an eV.", "The lowest plasmon is taken as the first energy at which ε₁ rises through zero with an ε₂ under 2, or under 5 if that zero is sharp. The strongest peak of energy loss can lie far higher. Over 8 eV ε₁ often grazes zero, so the plasmon can be many eV wide, and another zero could have counted. Its energy hasn't been tested against measurement."], "structure": {"cell": {"a": 4.249, "c": 5.471}, "sites": [["Pt", "1a", 0, 0, 0], ["Au", "1b", 0, 0, 0.5], ["In", "2d", "1/3", "2/3", 0.2293]], "relaxed_in": "r²SCAN", "starting_structure": "a guess, made by putting other elements into another crystal's structure, and relaxing or resizing it with learned potentials"}, "values": {"unscreened_plasma_energy_of_free_electrons_eV": 7.28, "least_unscreened_plasma_energy_over_polarisations_eV": 5.37, "polarisation_of_plasmon_and_onset": "across c", "lowest_plasmon_eV": 11.15, "interband_onset_eV": null, "reflectance_percent": {"450 nm": 50, "550 nm": 60, "633 nm": 64, "650 nm": 65}, "permittivity_at_633_nm": {"ε1": -11, "ε2": 11}, "dip_in_reflectance": {"wavelength_nm": 430, "reflectance_percent": 49}, "interband_ε2": {"0.5 eV": 37, "0.75 eV": 20, "1 eV": 18, "1.25 eV": 18, "1.5 eV": 15, "2 eV": 10, "3 eV": 10, "5 eV": 5.4}, "plasmonic_quality_−ε1/ε2_at_633_nm": 1.0, "colour_CIELAB": {"L*": 82, "a*": 0, "b*": 9, "C*": 9}, "sunlight_absorbed_by_an_opaque_piece_percent": 30, "daylight_through_a_10_nm_film_percent": 38, "width_of_hyperbolic_range_eV": 0.0, "absorption_of_a_small_sphere_in_water_um2_per_um3": {"400 to 700 nm": 21, "700 to 1350 nm": 5.4}, "mean_interband_ε2_from_800_to_2500_nm": 20}, "ground_state": {"method": "r²SCAN", "program": "dft", "energy_above_hull_meV_per_atom": 0, "magnetic_order": "none"}, "notes_on_the_results": {"notes": ["The free electrons' plasma energy is 7.28 eV (8.1 across c and 5.4 along c). The plasmon is given for light polarised across c, where the crystal conducts best. That polarisation's ε₁ first rises through zero at 8.92 eV, but with an ε₂ of 2.1 that is too damped to count as a plasmon. With such a loss a zero counts only if its width is under a fifth of its energy, and this one's width is 5.84 eV. The lowest zero that is sharp, or has little loss, is the plasmon at 11.15 eV.", "Up to 8 eV, the mean ε₂ of the transitions between bands has a local peak of 11 at 3.4 eV. For light polarised across c, the ε₂ of the transitions between bands is already over 1 at 0.3 eV, the lowest energy that is looked at, so no onset is given. A clear window, in which it stays under 1 just above the plasmon, is looked for only where the plasmon lies under 5 eV.", "At 633 nm, by axis, ε is −17 + 12i across c and 1.6 + 8.8i along c. Depending on the polarisation, it reflects 78% across c and 37% along c, a contrast of 41 points.", "The absorption of a small sphere of it in water has no strong, clear peak between 0.5 and 5 eV, but rises to 99 μm² per μm³ by 5 eV. The sphere's plasmon needs ε₁ near −3.5 and a small ε₂.", "From 1.87 eV to 3.75 eV, ε₁ is negative for one polarisation and positive for another. But to count as hyperbolic it has to be larger in size than ε₂ in both, and no such range is 0.05 eV wide. Within that stretch it comes nearest at 2.64 eV, where ε is −6.4 + 7.5i across c and 5.4 + 11i along c."]}, "run_times": {"this_property": ["r²SCAN single point with independent-particle optics (4 atoms, 800 k-points, 30 empty bands): 8.0 min on 4 vCPUs (AMD EPYC)."]}}